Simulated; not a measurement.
{"formula": "Cs2HgZnF6", "space_group": "Fm-3m", "property": "relaxed structure and formation energy", "method": {"name": "r²SCAN", "program": "dft", "known_error": "On oxides and halides in our tests, it missed measured formation enthalpies by 0.07 eV per atom and volumes by 1% on average. Its competing phases and elements may have used any of our builds. Put on one zero, their energies agreed within 0.13 meV per atom in nine of ten, but about one magnetic run in fifty ended in another state."}, "notes": ["A learned potential took the relaxation's first steps, and DFT finished it. No distortion of lower symmetry was looked for, except any that an order of spins or orbitals brings, so the crystal may be unstable against one.", "The values with spin–orbit coupling rest on a further run, with no atom moved. All the others leave it out.", "The hull is built from a list of measured and predicted phases of these elements, in the same method. Most of those were relaxed by a learned potential and then loosely by DFT, which in a few left the potential's cell as it was.", "The formation energy is relative to bcc Cs, solid Hg, hcp Zn and F₂ molecules.", "Our list of phases has no other structure of this formula, so none was compared.", "The gap of a halide in r²SCAN is typically 25 to 35% too narrow, by our tests."], "structure": {"cell": {"a": 8.771}, "sites": [["Cs", "8c", 0.25, 0.25, 0.25], ["Hg", "4a", 0, 0, 0], ["Zn", "4b", 0.5, 0.5, 0.5], ["F", "24e", 0.2659, 0, 0]], "relaxed_in": "r²SCAN", "before_relaxation": {"source": "a calculated one from the Alexandria database", "space_group": "Fm-3m", "cell": {"a": 8.931}, "sites": [["Cs", "8c", 0.25, 0.25, 0.25], ["Hg", "4a", 0, 0, 0], ["Zn", "4b", 0.5, 0.5, 0.5], ["F", "24e", 0.2655, 0, 0]]}}, "values": {"formation_energy_eV_per_atom": -2.5, "energy_above_hull_meV_per_atom": 0, "cohesive_energy_eV_per_atom": 3.36, "band_gap_eV": 2.33, "gap_is_direct": true, "least_direct_gap_eV": 2.33, "density_g_per_cm3": 6.36, "volume_Å3_per_atom": 16.87, "magnetic_order": "none", "formation_energy_with_spin_orbit_eV_per_atom": -2.494, "band_gap_with_spin_orbit_eV": 2.28, "least_direct_gap_with_spin_orbit_eV": 2.28, "dimensions_of_bonding": 3, "is_polar": false, "nearest_neighbours_Å": {"Zn–F": 2.05, "Hg–F": 2.33, "Cs–F": 3.1}, "neighbours": {"Cs": "12 F at 3.10 Å [CsF₁₂ cuboctahedron]", "Hg": "6 F at 2.33 Å [HgF₆ octahedron]", "Zn": "6 F at 2.05 Å [ZnF₆ octahedron]", "F": "1 Zn at 2.05 Å, 1 Hg at 2.33 Å (Zn–F–Hg 180°) and 4 Cs at 3.10 Å"}, "shortest_distances_of_other_pairs_Å": {"Cs–Hg": 3.8, "Cs–Zn": 3.8}, "lowest_mixture_of_other_formulas": [{"formula": "Cs3Hg2ZnF9", "space_group": "P-3m1", "share_of_atoms": 0.75, "formation_energy_eV_per_atom": -2.402, "structure_is_from": "Alexandria"}, {"formula": "CsZnF3", "space_group": "R-3m", "share_of_atoms": 0.25, "formation_energy_eV_per_atom": -2.793, "structure_is_from": "our own calculations"}], "energy_above_that_mixture_meV_per_atom": -1}, "notes_on_the_results": {"notes": ["Through its 6 F, Hg shares corners with 6 Zn. Through its 6 F, Zn shares corners with 6 Hg. That count leaves out Cs.", "The relaxed crystal is itself among the listed phases, one from Alexandria.", "No moments survive from a start with parallel spins.", "The band gap is direct, at Γ."]}, "run_times": {"relaxation_and_ground_state": ["The learned potential PET-MAD, first guess at the structure, which DFT may not use (10 atoms): 11 s on 4 vCPUs (Intel Xeon).", "r²SCAN single point, 3 runs (10 atoms): from 6 s (6×6×6 k-mesh) to 7 s (4×4×4 k-mesh, spin-polarised) on 4 vCPUs (AMD EPYC), summing to 19 s.", "r²SCAN relaxation (10 atoms, 4×4×4 k-mesh, 4 steps): 8 s on 4 vCPUs (AMD EPYC).", "r²SCAN single point with band energies, 2 runs (10 atoms, 4×4×4 k-mesh): 4 s (bands at 2 k-points) and 10 s (bands at 32 k-points) on 4 vCPUs (AMD EPYC).", "r²SCAN+SOC single point with band energies (10 atoms, 4×4×4 k-mesh, bands at 8 k-points): 13 s on 4 vCPUs (AMD EPYC).", "Together these used 4.3 vCPU-minutes."]}}